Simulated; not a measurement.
{"formula": "TiW6Cr", "space_group": "P4/mmm", "property": "electric field gradients and quadrupole couplings", "method": {"name": "r²SCAN", "program": "dft", "known_error": "In our tests on 74 crystals, 83 quadrupole couplings of various elements lay typically 10% from the measured ones, and within 25% four times in five, though small ones can be far off."}, "notes": ["The gradients are for atoms at rest. Vzz is the tensor's principal value of largest size. A coupling is the size of eQVzz/h, for the isotope's tabulated quadrupole moment Q (Stone, IAEA, INDC(NDS)-0833, 2021). A site's number counts its element's sites in the structure's order.", "Spin–orbit coupling is left out, which can move the gradients at and beside W. In our tests it moved some heavy elements' by next to nothing, and Bi's in Bi₂Se₃ by over half.", "We haven't compared a gradient at W1, W2 and W3 with measurement, so the known error doesn't cover it.", "The remaining notes are on the crystal's structure and ground state.", "r²SCAN puts the magnetic metals Cr, Fe and Co too low in energy beside many of their compounds, so one that has been made can seem unstable, most of all where that element is among its competing phases."], "caution": "Some of these results are doubtful; see the notes after them.", "values": {"sites": {"Ti": {"Vzz_1e21_V_per_m2": 0.5, "asymmetry": 0.0, "Vzz_axis": "along c", "isotope": "49Ti", "quadrupole_coupling_size_MHz": 3.0, "highest_NQR_line_MHz": 0.642}, "W1": {"Vzz_1e21_V_per_m2": -8.9, "asymmetry": 0.0}, "W2": {"Vzz_1e21_V_per_m2": 9.37, "asymmetry": 0.0}, "W3": {"Vzz_1e21_V_per_m2": 3.12, "asymmetry": 0.99}, "Cr": {"Vzz_1e21_V_per_m2": null}}}, "structure": {"cell": {"a": 4.422, "c": 6.266}, "sites": [["Ti", "1a", 0, 0, 0], ["W", "1b", 0, 0, 0.5], ["W", "1c", 0.5, 0.5, 0], ["W", "4i", 0, 0.5, 0.2549], ["Cr", "1d", 0.5, 0.5, 0.5]], "relaxed_in": "r²SCAN", "starting_structure": "a calculated one from the Open Quantum Materials Database"}, "ground_state": {"method": "r²SCAN", "program": "dft", "energy_above_hull_meV_per_atom": 74, "magnetic_order": "none"}, "notes_on_the_results": {"notes": ["In 10²¹ V/m², Vzz comes out as −0.24 (asymmetry 0.00) at Cr. That isn't given as a value, since it changes much with the k-points.", "At Ti, a coarser mesh of k-points changes the gradient by 6%.", "At W1, W2 and W3, a coarser mesh of k-points may change the gradient by up to a quarter, or by 0.04 × 10²¹ V/m² where it is small.", "Where the asymmetry is near 1, Vzz's sign and axis say little."]}, "run_times": {"this_property": ["r²SCAN single point with electric field gradients (8 atoms, 3,042 k-points): 16 s on 16 vCPUs (AMD EPYC).", "r²SCAN single point with electric field gradients (8 atoms, 1,400 k-points): 25 s on 4 vCPUs (AMD EPYC).", "Together these used 5.9 vCPU-minutes."]}}